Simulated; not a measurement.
{"step": "Zr(N(CH3)2)4* + H* → Zr(N(CH3)2)3* + HN(CH3)2*", "face": "ZrSi₂(021)", "about": "Part of a network of reactions for the thermal atomic layer deposition of ZrSi2 on itself. The slab was cut from the crystal at rev-vdW-DF2's lattice (a = 3.698, b = 14.789, c = 3.674 Å), and is 8.9 Å thick, with its lowest 56% of atoms held and Si outermost. In rev-vdW-DF2 it had the lowest surface energy, by only 2.8%, of 36 endings of 9 low-index faces that aren't polar, each in its smallest cell, at chemical potentials midway between those of the film's equilibria with its two neighbouring solids. In rev-vdW-DF2's tests of this slab with Cl, CO and an adatom, a finer k-mesh than the energies' moved an energy of adsorption by up to 0.02 eV (1.3%), a wider cell (where the site was the same) by 0.03 eV (2.3%), and more held layers by 0.10 eV (7.1%), where the percentages are of those energies' mean size. By rev-vdW-DF2's static energies this ending would take up more Si even at the film's Si-poor limit, so a lone fragment here binds to a face that would probably be partly covered.", "method": "Plane-wave PAW DFT in our DFT code. rev-vdW-DF2 made the structures and vibrations, from starts that learned potentials proposed, and r²SCAN+rVV10, optB88-vdW and RPBE are single points on those structures. optB88-vdW is close kin to rev-vdW-DF2, so their agreement shows little, and RPBE has no dispersion, so it binds large fragments too weakly. A star marks what is adsorbed. Each fragment is alone in its cell on a clean face, where a film that grows is crowded and rough. Energies are electronic, with no zero-point energy unless they say so. The slab is Zr30Si60, with its lowest 50 atoms held, in a cell of 1.53 nm² by 27.5 Å, with a dipole correction. Its k-mesh is 2×2 shifted for structures and 2×2 shifted for energies, which are extrapolated from a Gaussian smearing of 0.2 eV. Each energy had a search for lower electronic states. rev-vdW-DF2's also tested for a magnet, and the other methods have spin only where it found one. Wavenumbers are with the slab held still, so by the reduced mass the stretch of a bond to one of its atoms is too low, by up to about half where that atom is much the lighter. Reactants and products are each at their lowest found, and apart, from runs that aren't among those timed here. For a metal complex that any cycle doses, a whole silane, H2, O2, O3 and N2O, that is only among the forms in which it lands from the gas. Atoms count as bonded within 1.22 times the sum of their covalent radii plus 0.1 Å, and hollows of different stacking aren't told apart.", "search": "The learned potential PET-MAD began 36 scans and 80 guesses with the bonds half made, and refined the lowest, which it also tried at 24 other places. Another learned potential climbed from 32 copies of the lowest tops. DFT tried 3 of the lowest paths, and a lower one may exist. Moves between sites and conformers are taken to be faster than the step. One calculator jumped between all these structures, which is the likely cause of any warning on its trajectory's energy.", "known_errors": ["Against 15 barriers of small molecules on Ru, Rh, Ir and NiAl, derived from measurements (three are those of functionals that match molecular beams, one of them RPBE), the mean absolute error was 0.41 eV (46% of the mean size) in rev-vdW-DF2, 0.50 (55%) in r²SCAN+rVV10, 0.35 (39%) in optB88-vdW and 0.16 (18%) in RPBE. On average rev-vdW-DF2 put the 7 from the gas 0.56 eV (77%) too low, the 5 splittings on the surface 0.29 eV (31%) too low and the 3 recombinations 0.28 eV (22%) too high. In rev-vdW-DF2, 29 differences between them of over 0.2 eV (0.87 on average) were 58% off, and 86% had the right sign. So rev-vdW-DF2 missed our pass mark (0.2 eV and 25%, with differences under 50% off and 85% right in sign). RPBE met it. Trends between faces are barely tested. No measured case had a halogen, a precursor or a large ligand, or was on Mo or a silicide.", "In all 26 whole reactions that were checked against tabulated enthalpies (of metal halides, carbonyls and RuO₄), all four methods put the way from the gaseous precursor to the film too far uphill, by a mean 1.6 to 1.9 eV a molecule (47% to 57% of the mean size). Their spread doesn't show this error, and how it's shared among the steps is unknown.", "A random 162 steps were searched again on PET-MAD alone, about three times as hard and from another seed. In rev-vdW-DF2 its top was over 0.1 eV lower (about 14% of a typical barrier) in 24, and that much higher in 11. Only 10 of the lower ones were converged saddles that lead to the products, and those were at most 0.5 eV lower.", "As a test of the program alone, VASP made r²SCAN+rVV10 single points on the same structures for 1099 steps of smaller fragments without spin. Its barriers differed from our DFT code's by a mean 0.004 eV (0.6% of their mean size), and by at most 0.03."], "outcome": "The top is a saddle that was converged on DFT's forces, with a negative curvature along its mode. DFT relaxations from its two sides gave the structures before and after it. Those could stop at 0.05 eV/Å, so either may be a shelf and no true minimum. It's the highest point of a path of several stages, not all of which DFT followed.", "top_above_the_reactants_eV": {"rev-vdW-DF2": 1.44, "r²SCAN+rVV10": 1.58, "optB88-vdW": 1.39, "RPBE": 1.03, "range": "0.55 eV, 40% of their mean size (0.19 eV without RPBE)"}, "reaction_energy_eV": {"rev-vdW-DF2": -0.09, "r²SCAN+rVV10": -0.06, "optB88-vdW": 0.04, "RPBE": -0.21, "range": "0.25 eV, of values near zero (0.13 eV without RPBE)", "signs": "differ"}, "rates": {"about": "By transition-state theory, at kT/h over the highest in free energy of the top and the two sides, with no tunnelling, diffusion or count of equivalent paths. Where two fragments meet, a constant is per site, and is to be multiplied by both coverages. The adsorbate's atoms vibrate harmonically on a rigid slab, with imaginary modes and those under 50 cm⁻¹ raised to that, which understates the entropy of what is loosely bound.", "°C": [200, 300, 400], "forward": {"rev-vdW-DF2_zero_point_change_to_the_top_eV": -0.09, "rev-vdW-DF2_prefactor_over_the_top_at_300_°C_per_s": "1.1e+14", "log10_rate_constant_per_s": {"rev-vdW-DF2": [-0.4, 2.2, 4.0], "r²SCAN+rVV10": [-1.9, 0.9, 2.9], "optB88-vdW": [0.2, 2.7, 4.4], "RPBE": [3.9, 5.8, 7.1], "range": [5.8, 4.9, 4.2], "range_without_RPBE": [2.1, 1.8, 1.5]}}, "backward": {"rev-vdW-DF2_zero_point_change_to_the_top_eV": -0.22, "rev-vdW-DF2_prefactor_over_the_top_at_300_°C_per_s": "9.3e+12", "log10_rate_constant_per_s": {"rev-vdW-DF2": [-1.0, 1.5, 3.3], "r²SCAN+rVV10": [-2.3, 0.5, 2.4], "optB88-vdW": [1.0, 3.1, 4.7], "RPBE": [2.1, 4.1, 5.4], "range": [4.4, 3.6, 3.0], "range_without_RPBE": [3.3, 2.6, 2.3]}}}, "in_rev-vdW-DF2": {"apart": {"Zr(N(CH3)2)4*": "Zr to 3 Si and 1 Zr; N to 1 Si (×2)", "H*": "H to 1 Si and 1 Zr", "Zr(N(CH3)2)3*": "Zr to 4 Si and 2 Zr; N to 1 Si (×2)", "HN(CH3)2*": "N to 1 Si"}, "along_the_path": {"before": {"eV_against_the_top_on_the_structures_mesh": -0.35, "parting_Zr1–N6_Å": 2.1, "forming_N6–H38_Å": 2.6, "bonded": "Zr to 1 Si and 1 Zr; N to 1 Si; H to 1 Si and 1 Zr"}, "top": {"eV_against_the_top_on_the_structures_mesh": 0.0, "parting_Zr1–N6_Å": 2.21, "forming_N6–H38_Å": 1.58, "bonded": "Zr to 1 Si and 1 Zr; N to 1 Si; H to 1 Si"}, "after": {"eV_against_the_top_on_the_structures_mesh": -1.02, "parting_Zr1–N6_Å": 2.5, "forming_N6–H38_Å": 1.04, "bonded": "Zr to 2 Si and 1 Zr; N to 1 Si"}}, "at_the_top": {"bonds_to_the_slab_Å": {"Zr1–Si(s)": [3.21], "Zr1–Zr(s)": [3.73], "N15–Si(s)": [1.89], "H38–Si(s)": [1.63]}, "own_bonds_Å": {"Zr1–N6": 2.21, "C2–N6": 1.46, "N6–C7": 1.45, "Zr1–N15": 2.51, "C11–N15": 1.48, "N15–C16": 1.48, "Zr1–N24": 2.06, "C20–N24": 1.45, "N24–C25": 1.45, "Zr1–N33": 2.04, "C29–N33": 1.46, "N33–C34": 1.45}, "bader_charge_e": -0.4, "bader_charges_e": {"Zr1": 2.14, "C2": 0.33, "N6": -1.09, "C7": 0.32, "C11": 0.3, "N15": -1.37, "C16": 0.29, "C20": 0.33, "N24": -1.13, "C25": 0.34, "C29": 0.33, "N33": -1.15, "C34": 0.33}, "work_function_eV": {"clean": 4.93, "with_it": 3.77}, "d_band_centre_of_the_bonded_atoms_when_clean_eV": 1.28, "largest_move_of_a_slab_atom_Å": 0.15, "wavenumbers_cm-1": "543i 30 37 46 57 63 87 92 99 119 126 129 135 144 151 172 188 192 202 215 233 240 249 252 267 270 273 284 295 302 309 324 351 359 397 433 475 485 518 532 859 869 919 924 939 1007 1033 1035 1039 1054 1057 1058 1068 1070 1084 1106 1107 1117 1125 1128 1134 1190 1204 1209 1225 1226 1378 1378 1382 1385 1397 1404 1405 1407 1408 1410 1414 1417 1421 1424 1429 1431 1433 1437 1441 1442 1446 1448 1456 1460 2733 2847 2855 2863 2871 2872 2880 2882 2889 2890 2898 2905 2913 2916 2947 2952 2970 2994 2996 2997 3005 3010 3029 3044", "structure_Å": "Zr1 0.00 0.00 2.30; C2 -0.92 3.05 3.12; H3 -1.92 2.63 3.00; H4 -0.72 3.17 4.20; H5 -0.92 4.06 2.66; N6 0.09 2.20 2.50; C7 1.35 2.91 2.44; H8 2.16 2.26 2.08; H9 1.63 3.33 3.42; H10 1.29 3.78 1.74; C11 0.57 -3.30 2.64; H12 0.31 -4.37 2.55; H13 1.54 -3.14 2.16; H14 0.65 -3.04 3.71; N15 -0.47 -2.45 2.01; C16 -1.77 -2.84 2.60; H17 -2.59 -2.24 2.18; H18 -1.99 -3.91 2.40; H19 -1.75 -2.69 3.69; C20 -2.90 0.32 3.48; H21 -3.06 0.70 2.45; H22 -3.24 1.11 4.18; H23 -3.58 -0.55 3.61; N24 -1.52 -0.04 3.70; C25 -1.31 -0.41 5.09; H26 -0.29 -0.79 5.26; H27 -1.47 0.45 5.77; H28 -2.01 -1.20 5.40; C29 1.95 0.44 4.55; H30 2.83 1.11 4.46; H31 2.14 -0.24 5.40; H32 1.08 1.06 4.80; N33 1.75 -0.30 3.31; C34 2.96 -1.01 2.93; H35 2.84 -1.51 1.96; H36 3.81 -0.30 2.82; H37 3.23 -1.77 3.68; H38 -0.38 2.49 1.02; Zr(s) -0.84 -0.25 -1.32; Si(s) 1.80 0.10 -0.34; Si(s) -0.60 -2.73 0.15; Si(s) -0.89 2.48 -0.53"}}, "notes": ["Whatever has over nine atoms other than H is in a wider cell than the rest. Each energy is taken against its own cell's clean slab."], "run_times": ["a search for a fragment's poses with the learned potential PET-MAD (127 atoms): 3,107 s on 16 vCPUs (Intel Xeon).", "a search for a step's saddles with the learned potential PET-MAD (128 atoms): 4,799 s on 16 vCPUs (AMD EPYC).", "rev-vdW-DF2 search for a saddle and its ends in our DFT code, with the learned potential PET-MAD choosing the steps, 2 runs (128 atoms): 805 to 1,249 s each on 16 vCPUs (AMD EPYC).", "rev-vdW-DF2 relaxation of a slab in our DFT code (90 atoms): 52 s on 16 vCPUs (AMD EPYC).", "rev-vdW-DF2 single point on a slab in our DFT code, with a search for lower electronic states, 3 runs (90 to 128 atoms): 38 to 303 s each on 16 vCPUs (AMD EPYC, Intel Xeon).", "r²SCAN+rVV10 single point on a slab in our DFT code, with a search for lower electronic states, 2 runs (90 to 128 atoms): 129 to 203 s each on 16 vCPUs (AMD EPYC, Intel Xeon).", "optB88-vdW single point on a slab in our DFT code, with a search for lower electronic states, 2 runs (90 to 128 atoms): 42 to 46 s each on 16 vCPUs (AMD EPYC, Intel Xeon).", "RPBE single point on a slab in our DFT code, with a search for lower electronic states, 2 runs (90 to 128 atoms): 39 to 74 s each on 16 vCPUs (AMD EPYC, Intel Xeon).", "searches for saddles and their ends with a learned potential, and not DFT (128 atoms): 26 s on one shared H100.", "rev-vdW-DF2 force constants of an adsorbate by finite differences in our DFT code, 7 runs (128 atoms): 523 to 1,341 s each on 16 vCPUs (AMD EPYC, Intel Xeon)."]}